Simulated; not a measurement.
{"formula": "ScPd6Tl", "space_group": "P4/mmm", "property": "Bader charges", "method": {"name": "r²SCAN, with Bader's analysis of the density", "program": "our DFT code", "known_error": "In our tests on over 100 crystals, our DFT code's and VASP's mean charges of an element differed by 0.01 e in the median, and by about 0.3 e at most, in perchlorates, where our DFT code's match a calculation with all the electrons."}, "notes": ["A Bader charge is not an oxidation state: in a salt it's usually smaller, and in an alloy it also counts how the atoms share the space.", "Our own script averages the atoms' charges, and gives any maximum of the density on a bond between two like atoms of a non-metal or metalloid to those atoms.", "Electrons between the atoms, as in an electride, count as an atom's unless the density has a maximum there.", "The values leave out spin–orbit coupling."], "values": {"mean_charges_e": {"Sc": 1.67, "Pd": -0.35, "Tl": 0.45}, "mean_basin_volumes_Å3": {"Sc": 9.9, "Pd": 17.0, "Tl": 17.2}}, "structure": {"cell": {"a": 5.703, "c": 3.973}, "sites": [["Sc", "1a", 0, 0, 0], ["Pd", "2f", 0, 0.5, 0], ["Pd", "4k", 0.2455, 0.2455, 0.5], ["Tl", "1c", 0.5, 0.5, 0]], "relaxed_in": "r²SCAN", "starting_structure": "a calculated one from the Alexandria database"}, "ground_state": {"method": "r²SCAN", "program": "our DFT code", "energy_above_hull_meV_per_atom": 5, "magnetic_order": "none"}, "run_times": {"this_property": ["Our DFT code, r²SCAN single point with Bader charges (8 atoms, 648 k-points): 30 s on 4 vCPUs (Intel Xeon)."]}}